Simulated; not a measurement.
{"formula": "SnGeO3", "space_group": "R-3", "property": "Mössbauer parameters", "of": {"nucleus": "119Sn"}, "method": {"name": "r²SCAN", "program": "dft", "known_error": "In our tests its isomer shifts missed 27 measured ones by 0.12 mm/s on average, and its splittings were typically a quarter off, and too large for tin(II)."}, "notes": ["The parameters are for atoms at rest. Velocities are for the γ ray of 23.87 keV. The splitting has the sign of eQVzz, for the excited level's tabulated quadrupole moment Q of −132 mb (Stone, IAEA, INDC(NDS)-0833, 2021).", "The isomer shift is against CaSnO₃ or SnO₂, from the density at the nucleus by a straight line that is fitted to the measured shifts of 27 sites. How well it ranks similar crystals hasn't been tested.", "Spin–orbit coupling is left out, which can move the gradients at and beside Sn. In our tests it moved some heavy elements' by next to nothing, and Bi's in Bi₂Se₃ by over half.", "The remaining notes are on the crystal's structure and ground state.", "The gap in r²SCAN is typically 20 to 30% too narrow, by our tests."], "caution": "The crystal's structure or ground state is in some doubt; see the notes after the results.", "values": {"sites": {"Sn": {"isomer_shift_mm_per_s": 3.38, "quadrupole_splitting_mm_per_s": 2.08, "Vzz_1e21_V_per_m2": -24.7, "asymmetry": 0.29, "Vzz_axis": "at 42° to its shortest bond (to O)"}}}, "structure": {"cell": {"a": 15.534, "c": 7.192}, "sites": [["Sn", "18f", 0.0308, 0.2475, 0.4791], ["Ge", "18f", 0.0372, 0.2202, 0.9798], ["O", "18f", 0.0056, 0.7443, 0.215], ["O", "18f", 0.0161, 0.4462, 0.8039], ["O", "18f", 0.0621, 0.8794, 0.9003]], "relaxed_in": "r²SCAN", "starting_structure": "a calculated one from the Alexandria database"}, "ground_state": {"method": "r²SCAN", "program": "dft", "energy_above_hull_meV_per_atom": 62, "magnetic_order": "none"}, "notes_on_the_results": {"notes": ["By Löwdin's projections, Sn's valence shell holds 1.71 s and 1.32 p electrons, of which the p orbital along the axis of Vzz holds 0.60 electrons, and the two across it 0.36 each on average. These counts move charge from anions to cations, so they compare only between sites with like neighbours, and to about 0.03 electron. In our tests such counts followed large changes of a gradient, but not always those of about 10%. In a few test crystals an s electron was worth about +3.6 mm/s of shift, and a p electron −0.4.", "The remaining notes are on the crystal's structure and ground state.", "Another structure of this formula, one from OQMD in space group R-3 too but with its atoms arranged differently, lies 61 meV per atom below the crystal."]}, "run_times": {"this_property": ["r²SCAN single point with electric field gradients (30 atoms, 112 k-points): 16 s on 16 vCPUs (AMD EPYC).", "r²SCAN single point (30 atoms, 112 k-points): 26 s on 16 vCPUs (AMD EPYC).", "Together these used 11 vCPU-minutes."]}}